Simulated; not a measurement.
{"formula": "Cr6AlSn", "space_group": "R-3", "property": "magnetic ground state among collinear orders", "method": {"name": "r²SCAN", "program": "dft", "known_error": "On metals of V to Ni other than oxides and halides in our tests, it told rightly whether a magnet has a net moment or is an antiferromagnet in 82 of 96, made strong magnets' net moments 14% too large on average, and gave moments to 13 of 22 that have no magnetic order. Its competing phases and elements may have used any of our builds. Put on one zero, their energies agreed within 0.13 meV per atom in nine of ten, but about one magnetic run in fifty ended in another state."}, "notes": ["The moments are spins alone, and a site's is that within a sphere whose radius is about 0.4 of its atom's shortest bond.", "The values with spin–orbit coupling rest on a further run, with no atom moved and the spins started along c. All the others leave it out.", "r²SCAN puts the magnetic metals Cr, Fe and Co too low in energy beside many of their compounds, so one that has been made can seem unstable, most of all where that element is among its competing phases. r²SCAN puts grey tin, the reference for Sn, about 0.1 eV per atom too far below white tin, the metal (against the real difference in Mehl et al., arXiv:2010.07168). So a metal's formation energy can be about 0.1 eV too high for each Sn atom, as our fit to measured intermetallics also finds, with a wide scatter. That changes its energy above the hull only where elemental Sn is a competing phase.", "Plain r²SCAN's moments in the antiferromagnetic metals that we tested were about right where the measured ones are large, but 1 to 2 μB too high where those are about 2 μB or less. Plain r²SCAN also gives moments, small or large, to many metals that have no magnetic order.", "r²SCAN's large moments on Cr made several metals' volumes over 5% too large in our tests."], "caution": "Some of these results are doubtful; see the notes after them.", "structure": {"cell": {"a": 7.132, "c": 8.53}, "sites": [["Cr", "18f", 0.0077, 0.2725, 0.7503], ["Al", "3a", 0, 0, 0], ["Sn", "3b", 0, 0, 0.5]], "relaxed_in": "r²SCAN", "starting_structure": "a guess, made by putting other elements into a structure that a learned potential had relaxed, and scaling its cell"}, "values": {"magnetic_order": "antiferromagnetic", "kind_of_order_is_decided_in_this_method": true, "net_moment_μB_per_formula_unit": 0.0, "site_moments_μB": {"Cr": [3.05, -3.05]}, "with_spin_orbit": {"sizes_of_spin_moments_μB": {"Cr": 3.05}}, "without_it_on_the_same_k_points": {"sizes_of_spin_moments_μB": {"Cr": 3.05}}, "list_of_orders": [{"order": "the ground state's order (spins opposed in all of the Cr–Cr pairs at 2.42 Å, all at 2.58 Å and half at 3.06 Å)", "energy_meV_per_magnetic_atom": -711}, {"order": "spins opposed in 2/3 of the Cr–Cr pairs at 2.42 Å, 2/3 at 2.58 Å and 2/3 at 3.06 Å", "energy_meV_per_magnetic_atom": -631}, {"order": "spins opposed in all of the Cr–Cr pairs at 2.42 Å, none at 2.58 Å and half at 3.06 Å", "energy_meV_per_magnetic_atom": -490}, {"order": "spins opposed in none of the Cr–Cr pairs at 2.42 Å, all at 2.58 Å and half at 3.06 Å", "energy_meV_per_magnetic_atom": -353}, {"order": "parallel spins", "energy_meV_per_magnetic_atom": 0}]}, "ground_state": {"method": "r²SCAN", "program": "dft", "energy_above_hull_meV_per_atom": 163}, "notes_on_the_results": {"notes": ["By their coarse meshes of k-points, the list's energies can be several meV off.", "The crystal's relaxation began in space group Pm-3 with 8 atoms in the primitive cell, and didn't keep that symmetry.", "Spins are opposed in all of the Cr–Cr pairs at 2.44 Å and in all at 2.60 Å. The spins form alternating (001) layers, 1.4 Å apart.", "This is the lowest state found from 30 collinear starts. The list's distances and energies, per Cr, are from rougher runs with fewer k-points, on one structure from earlier in the search, far from the final one. With the two compared states relaxed and with the full k-points, this state lies 284 meV per Cr below the state without moments. The list leaves out further states, from −261 up."]}}